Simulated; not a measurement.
{"material": "amorphous Fe₅₆Co₁₉B₁₅W₁₀", "nominal_atomic_percent": {"B": 15.0, "Co": 19.0, "Fe": 56.0, "W": 10.0}, "how_its_cells_were_made": "The learned potential PET-OMat-S 1.0 cooled 4 melts of about 100 atoms (starting temperature 3400 to 4000 K) at 93 to 110 K/ps, with its pressure corrected to DFT's, to 45% of their starting temperature, and then to 300 K in a few ps. VASP, in r²SCAN at one k-point, with collinear spin from a ferromagnetic start, then relaxed each glass's atoms and volume at 0 K. So fast a quench leaves more disorder than a real glass has, and the composition may really crystallise or unmix.", "cell": "Number 3 of 4. One cell's values scatter about the glass's.", "atoms_in_the_cell": {"B": 15, "Co": 19, "Fe": 56, "W": 10}, "structure": {"method": "A learned potential's quench, relaxed in r²SCAN by VASP.", "cubic_cell_side_angstrom": 10.382, "positions_angstrom": {"B": [[6.59, 0.76, 8.46], [3.09, 1.66, 9.37], [2.9, 6.98, 7.19], [3.89, 2.3, 7.97], [7.6, 6.05, 3.59], [1.86, 3.95, 1.23], [8.61, 1.83, 5.09], [3.07, 9.93, 6.55], [10.12, 0.37, 10.32], [5.72, 0.81, 4.36], [5.62, 4.41, 9.06], [6.41, 7.12, 4.33], [5.67, 1.82, 7.38], [6.5, 6.46, 0.93], [8.77, 9.49, 3.24]], "Co": [[0.25, 8.74, 4.11], [9.29, 4.94, 8.21], [6.24, 10.35, 6.46], [7.85, 3.55, 2.73], [8.53, 3.62, 6.09], [5.56, 10.32, 2.36], [4.41, 8.35, 7.05], [4.8, 6.45, 5.55], [7.22, 5.52, 9.66], [6.74, 9.34, 4.22], [8.55, 7.72, 4.36], [10.34, 1.84, 6.17], [9.9, 2.89, 3.91], [8.17, 5.65, 1.65], [8.38, 7.13, 8.28], [5.97, 3.95, 0.81], [3.27, 9.66, 1.55], [7.71, 7.87, 0.1], [10.01, 2.84, 8.23]], "Fe": [[7.69, 1.04, 3.45], [1.08, 10.16, 5.89], [4.52, 7.96, 3.44], [2.67, 5.23, 6.02], [1.94, 8.74, 7.92], [2.49, 8.0, 5.43], [4.93, 3.8, 7.02], [3.84, 1.38, 3.42], [6.81, 7.91, 6.31], [8.69, 10.07, 5.46], [2.97, 5.93, 1.22], [1.69, 4.15, 3.57], [7.09, 7.92, 2.43], [4.57, 6.01, 7.97], [1.52, 7.69, 0.3], [6.87, 1.75, 1.16], [1.93, 2.21, 4.96], [9.41, 5.13, 3.78], [3.67, 8.26, 9.63], [5.51, 2.25, 9.49], [2.06, 1.18, 7.53], [4.85, 5.98, 10.28], [8.15, 1.38, 7.1], [6.56, 4.79, 5.01], [5.73, 2.71, 3.1], [0.42, 4.25, 5.85], [9.42, 1.61, 1.68], [6.17, 10.04, 10.28], [6.55, 2.38, 5.44], [8.31, 9.94, 1.16], [9.58, 6.31, 10.27], [4.11, 1.45, 0.91], [4.18, 3.85, 4.62], [1.99, 3.61, 7.71], [7.24, 3.27, 8.17], [2.06, 7.96, 2.77], [2.34, 10.11, 3.88], [10.25, 0.35, 8.1], [5.11, 8.06, 1.09], [10.21, 3.8, 1.72], [0.84, 4.73, 9.87], [9.58, 7.87, 1.94], [5.98, 7.9, 8.83], [4.11, 1.52, 5.92], [0.78, 6.3, 7.49], [1.61, 1.93, 2.43], [6.77, 5.5, 7.33], [0.74, 6.5, 4.72], [3.09, 6.02, 3.71], [7.84, 9.47, 8.2], [2.04, 10.24, 9.89], [3.77, 3.76, 2.12], [2.49, 6.19, 9.1], [8.38, 1.21, 9.6], [4.47, 9.67, 5.0], [10.29, 0.69, 3.91]], "W": [[1.03, 2.2, 10.22], [3.47, 3.83, 9.84], [8.83, 6.08, 6.03], [4.38, 0.08, 8.35], [5.53, 5.63, 2.77], [8.59, 3.58, 0.02], [0.71, 5.96, 2.08], [9.92, 8.37, 6.74], [10.01, 8.69, 9.59], [0.64, 9.89, 1.72]]}}, "density": {"method": "The volume that VASP's r²SCAN gave after the learned potential's quench.", "known_error": "Against 31 measured amorphous metals it was 3% high on average, and its root-mean-square error in a change was 9%.", "g_per_cm3": 9.27}}